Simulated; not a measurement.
{"formula": "V5Ge3", "space_group": "I4/mcm", "property": "relaxed structure and ground state", "method": {"name": "PBE", "program": "dft", "in_general": "The crystal is relaxed with density functional theory in a plane-wave PAW code, using PBE, a GGA functional, with spin. DFT starts from a learned potential's guess (PET-MAD or PET-OMat) where that lies near the starting structure, and from the starting structure too where the guess goes far. A few collinear magnetic orders are tried wherever a moment survives, and the relaxation keeps the starting symmetry unless such an order lowers it. All this is at 0 K, for perfectly ordered crystals, without zero-point energy, spin–orbit coupling, a Hubbard U or long-range dispersion forces."}, "values": {"volume_Å3_per_atom": 13.88, "density_g_per_cm3": 7.07, "formation_energy_eV_per_atom": -0.37, "band_gap_eV": 0.0, "magnetic_order": "none"}, "structure": {"cell": {"a": 9.576, "c": 4.843}, "sites": [["V", "4b", 0, 0.5, 0.25], ["V", "16k", 0.0754, 0.2287, 0], ["Ge", "4a", 0, 0, 0.25], ["Ge", "8h", 0.1659, 0.6659, 0]], "relaxed_in": "PBE", "starting_structure": "a calculated one from the Materials Project", "before_relaxation": {"space_group": "I4/mcm", "cell": {"a": 9.576, "c": 4.853}, "sites": [["V", "4b", 0, 0.5, 0.25], ["V", "16k", 0.0749, 0.2286, 0], ["Ge", "4a", 0, 0, 0.25], ["Ge", "8h", 0.1664, 0.6664, 0]]}}, "notes_on_the_results": {"notes": ["Relaxed V₅Ge₃: space group I4/mcm, 16 atoms in the primitive cell, 13.88 Å³ per atom, 7.07 g/cm³", "Neighbours: V1 has 10 V (2 at 2.42 and 8 at 2.96 Å) and 4 Ge at 2.55 Å. V2 has 6 Ge at 2.52 to 2.76 Å and 9 V at 2.65 to 3.26 Å. Ge1 has 2 Ge at 2.42 Å and 8 V at 2.60 Å. Ge2 has 10 V (2 at 2.52, 4 at 2.55 and 4 at 2.76 Å).", "Formation energy: −0.370 eV per atom, from bcc V (space group Im-3m) and Ge (space group Fd-3m).", "Magnetism: no moments. No lower state came from starting with parallel or opposed spins.", "Band gap (PBE): none, so it is a metal. The density of states at the Fermi level, averaged over about 0.1 eV, is 0.62 per eV per atom."]}, "run_times": {"this_calculation": ["PBE single point, 13 runs (16 atoms): from 9 s (45 k-points, spin-polarised) to 46 s (160 k-points, spin-polarised, light settings) on 4 vCPUs (AMD EPYC), summing to 4.1 min.", "PBE single point, 3 runs (32 atoms, 80 k-points, spin-polarised, light settings): 13 to 41 s each on 16 vCPUs, summing to 94 s.", "PBE relaxation (16 atoms, 160 k-points, 6 steps): 16 s on 4 vCPUs (AMD EPYC).", "PBE single point with band energies (16 atoms, 192 k-points, bands at 129 k-points): 16 s on 16 vCPUs (AMD EPYC).", "Together these used 47 vCPU-minutes."]}}